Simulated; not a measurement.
{"formula": "CeMgN2", "space_group": "Pnma", "property": "refractive index and optical absorption", "method": {"name": "r²SCAN by independent particles, moved to HSE06's gap, without excitons, local fields, phonons or spin–orbit coupling", "program": "dft", "known_error": "In our tests on 54 crystals with direct gaps over 1.2 eV, it missed the refractive index measured below the gap by 3% on average, while Abbe numbers were about a quarter too high, and absorption near the edge was often only half the measured."}, "notes": ["r²SCAN misplaces the f levels of Ce, so the transitions from or to them are unreliable.", "The onsets share the error of HSE06's gap. In our three tests on gaps that end in an empty f level, HSE06 without spin–orbit coupling lay 0 to 1.1 eV above the measured optical gap."], "values": {"refractive_index_at_long_wavelengths": 3.18, "electronic_permittivity": 10.1, "refractive_index_at_589_nm": 4.13, "refractive_index_at_589_nm_by_polarisation": {"along a": 3.7, "along b": 4.32, "along c": 4.37}, "birefringence_at_long_wavelengths": 0.217, "birefringence_at_589_nm": 0.662, "abbe_number": null, "onset_of_direct_absorption_at_1_per_μm_eV": 1.61, "onset_above_band_gap_eV": 0.12, "onset_of_direct_absorption_at_10_per_μm_eV": 1.95, "direct_absorption_at_589_nm_per_μm": 20, "efficiency_of_an_ideal_solar_cell_0.5_μm_thick_by_direct_absorption_percent": 27.9}, "structure": {"cell": {"a": 5.658, "b": 3.357, "c": 11.032}, "sites": [["Ce", "4c", 0.0951, 0.25, 0.1424], ["Mg", "4c", 0.3989, 0.25, 0.8987], ["N", "4c", 0.1243, 0.25, 0.7573], ["N", "4c", 0.2537, 0.25, 0.4942]], "relaxed_in": "r²SCAN", "starting_structure": "a guess, made by putting other elements into another crystal's structure, and relaxing or resizing it with learned potentials"}, "ground_state": {"method": "r²SCAN", "program": "dft", "energy_above_hull_meV_per_atom": 0, "magnetic_order": "none"}, "notes_on_the_results": {"notes": ["Every transition is moved up by 0.44 eV, which makes the least direct gap 1.55 eV, as in HSE06. The band gap in HSE06 is 1.49 eV, and without phonons nothing is absorbed between the two.", "The transition across r²SCAN's least direct gap, at Γ, is weak: its Kane energy 2|p|²/m is 0.08 eV, as a mean over polarisations (0.24 along a, 0.00 along b and 0.00 along c). The first transition at that point whose mean Kane energy is 1 eV or more lies 2.74 eV higher.", "Some polarisation reaches 1 per μm at 1.55 eV, and at 1.72 eV all of them do, a spread of 0.17 eV. By axis, it is first reached at 1.55 eV along a, 1.72 eV along b and 1.69 eV along c.", "Up to 9 eV, the mean ε₂, smoothed by 0.1 eV, has a peak of 13 at 2.7 eV.", "Light of 589 nm lies above the direct gap, so the index there is the real part of a complex one, which we haven't tested and which can change fast with the wavelength. The mean index doesn't rise from 656 nm to 486, where it is 4.07 and 3.75, so it has no Abbe number.", "Sunlight (AM1.5G) offers 29.2 mA/cm² above the band gap of 1.49 eV, of which a film 500 nm thick on a mirror, with no reflection at its front, absorbs 25.5 by direct transitions. With only the radiative loss of a perfect absorber with that gap, a film's efficiency would be 27.9%.", "The remaining notes are on the crystal's structure and ground state.", "At its size, the gap in r²SCAN is typically 20 to 40% too narrow, by our tests, and can be under half the real one."]}, "run_times": {"this_property": ["HSE06 single point with band energies (16 atoms, 72 k-points, bands at 4 k-points): 2.4 min on 16 vCPUs (Intel Xeon).", "r²SCAN single point with independent-particle optics (16 atoms, 80 k-points, 40-point k-mesh for the optics, 159 bands, k·p interpolation between the k-points): 93 s on 4 vCPUs (Intel Xeon).", "r²SCAN single point with independent-particle optics (16 atoms, 80 k-points, 1 k-point for the optics, 69 empty bands): 25 s on 4 vCPUs (Intel Xeon).", "Together these used 46 vCPU-minutes."]}}